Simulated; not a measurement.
{"formula": "SrMgNiH4", "space_group": "P2_13", "property": "Seebeck coefficient against doping and temperature", "of": {"carriers": "electrons"}, "method": {"name": "Boltzmann equation at a constant relaxation time, on r²SCAN's bands with spin–orbit coupling", "program": "The DFT code and BoltzTraP2 26.3.1", "known_error": "In our only tests with gaps over 1 eV in r²SCAN, on three oxides and TiCoSb, whose gaps reach 2.2 eV, it fell short of all 14 measured coefficients, typically by a third."}, "notes": ["BoltzTraP2 interpolated the bands from 114 k-points that symmetry leaves distinct, and misses further points near the edges by about 2 meV.", "Each mass is that of one parabolic band with as many electrons and the same conductivity or Seebeck coefficient.", "While one sign of carrier conducts, the coefficient depends on how the relaxation time changes with energy, and not on its length. The second set of values has scattering in proportion to the density of states, which in doped crystals missed measurements by more, nearly always falling short, and sometimes had the wrong sign.", "Doping only moves the Fermi level in the static crystal's bands, which is crude at 10²¹ per cm³. Phonon drag and polarons are left out, and whether the crystal can be so doped or so heated isn't calculated.", "The remaining notes are on the crystal's structure and ground state.", "The gap in r²SCAN is typically 20 to 30% too narrow, by our tests."], "caution": "Some of these results are doubtful; see the notes after them.", "structure": {"cell": {"a": 6.873}, "sites": [["Sr", "4a", 0.337, 0.337, 0.337], ["Mg", "4a", 0.652, 0.652, 0.652], ["Ni", "4a", 0.0612, 0.0612, 0.0612], ["H", "4a", 0.9279, 0.9279, 0.9279], ["H", "12b", 0.0398, 0.5816, 0.2337]], "relaxed_in": "r²SCAN", "starting_structure": "a measured one, of the deuterated compound, from the Crystallography Open Database"}, "values": {"net_doping_per_cm3": [1e+18, 1e+19, 1e+20, 1e+21], "seebeck_coefficient_microvolt_per_K": {"300 K": [-711, -512, -315, -129], "600 K": [-775, -577, -379, -182], "900 K": [-805, -607, -408, -210]}, "seebeck_coefficient_with_scattering_by_density_of_states_microvolt_per_K": {"300 K": [-669, -471, -275, -100], "600 K": [-748, -550, -353, -162], "900 K": [-789, -591, -393, -198]}, "conductivity_over_relaxation_time_1e18_per_ohm_m_s": {"300 K": [0.021, 0.21, 2.1, 19], "600 K": [0.017, 0.17, 1.7, 16], "900 K": [0.014, 0.14, 1.4, 13]}, "fermi_level_above_the_conduction_band_bottom_eV": {"300 K": [-0.15, -0.09, -0.03, 0.05], "600 K": [-0.36, -0.24, -0.12, 0.01], "900 K": [-0.58, -0.41, -0.23, -0.03]}, "conductivity_mass_in_electron_masses": {"300 K": [1.3, 1.3, 1.3, 1.5], "600 K": [1.6, 1.6, 1.6, 1.8], "900 K": [2.0, 2.0, 2.0, 2.1]}, "seebeck_mass_in_electron_masses": {"300 K": [5.4, 5.4, 5.3, 5.0], "600 K": [4.4, 4.4, 4.4, 4.1], "900 K": [3.7, 3.7, 3.7, 3.5]}, "highest_power_factor_over_relaxation_time_1e10_W_per_m_K2_s": {"300 K": 34, "600 K": 53, "900 K": 59}, "doping_at_that_power_factor_per_cm3": {"300 K": 6e+20, "600 K": 1e+21, "900 K": 1e+21}, "seebeck_coefficient_at_that_power_factor_microvolt_per_K": {"300 K": -164, "600 K": -182, "900 K": -210}, "gap_of_these_bands_eV": 2.1}, "ground_state": {"method": "r²SCAN", "program": "dft", "energy_above_hull_meV_per_atom": 0, "magnetic_order": "none"}, "notes_on_the_results": {"notes": ["The bands have a gap of 2.10 eV, against a gap of 2.11 eV without spin–orbit coupling.", "Within 0.3 eV of their bottom, the conduction bands have minima at X (3 valleys, shared by 2 bands) and at Γ (one valley, shared by 3 bands of one spin, 0.09 eV higher). Valleys with a barrier of under 15 meV between them count as one. Where the coupling parts the spins, a valley that is named for a point may lie beside it.", "The highest power factor is sought among the dopings of 10¹⁷ to 10²¹ per cm³ that give the coefficient the carriers' own sign, and leave the Fermi level within 0.5 eV of the gap. At 600 and 900 K it is still rising at one of those limits."]}, "run_times": {"this_property": ["r²SCAN+SOC single point with band energies, 3 runs (28 atoms, 32 k-points): from 24 s (bands at 15 k-points) to 76 s (bands at 90 k-points) on 16 vCPUs (AMD EPYC), summing to 2.4 min.", "BoltzTraP2, band interpolation and Boltzmann transport (28 atoms, 42 bands, 114 irreducible k-points): 10 s on 4 vCPUs (Intel Xeon).", "BoltzTraP2, band interpolation and search for valleys (28 atoms, 42 bands, 114 irreducible k-points): 4 s on 4 vCPUs (Intel Xeon).", "Together these used 39 vCPU-minutes."]}}